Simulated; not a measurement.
{"formula": "Sr5In4Al", "space_group": "P4/mmm", "property": "Bader charges", "method": {"name": "r²SCAN, with Bader's analysis of the density", "program": "our DFT code", "known_error": "In our tests on over 100 crystals, our DFT code's and VASP's mean charges of an element differed by 0.01 e in the median, and by about 0.3 e at most, in perchlorates, where our DFT code's match a calculation with all the electrons."}, "notes": ["A Bader charge is not an oxidation state: in a salt it's usually smaller, and in an alloy it also counts how the atoms share the space.", "Our own script averages the atoms' charges, and gives any maximum of the density on a bond between two like atoms of a non-metal or metalloid to those atoms.", "Electrons between the atoms, as in an electride, count as an atom's unless the density has a maximum there."], "values": {"mean_charges_e": {"Sr": 1.27, "In": -1.27, "Al": -1.28}, "mean_basin_volumes_Å3": {"Sr": 21.8, "In": 44.5, "Al": 41.5}}, "structure": {"cell": {"a": 4.035, "c": 20.179}, "sites": [["Sr", "1a", 0, 0, 0], ["Sr", "2g", 0, 0, 0.2025], ["Sr", "2g", 0, 0, 0.4042], ["In", "2h", 0.5, 0.5, 0.101], ["In", "2h", 0.5, 0.5, 0.304], ["Al", "1d", 0.5, 0.5, 0.5]], "relaxed_in": "r²SCAN", "starting_structure": "a calculated one from the Alexandria database"}, "ground_state": {"method": "r²SCAN", "program": "our DFT code", "energy_above_hull_meV_per_atom": 56, "magnetic_order": "none"}, "run_times": {"this_property": ["Our DFT code, r²SCAN single point with Bader charges (10 atoms, 288 k-points): 68 s on 4 vCPUs (Intel Xeon)."]}}